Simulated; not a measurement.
{"formula": "La3RhO6", "space_group": "R-3", "property": "surface energy and band edges", "of": {"face": "(1 4 -5 0)", "termination": "LaO2, with LaRhO2 at 0.30 Å beneath it as cut"}, "method": {"name": "r²SCAN on a slab, with HSE06 for the band edges that are marked so", "program": "dft", "known_error": "In our tests on ten faces, ionisation energies were on average 0.4 eV off in HSE06 and 0.8 in r²SCAN, and up to 1.1 and 1.7 too low (MgO), and seven faces' affinities 0.3 and 0.4 eV off on average, and up to 0.9 and 1.2; the surface energy is untested."}, "notes": ["The band edges are the crystal's own, and leave out the face's states in the gap.", "The cut breaks 12.4 La–O (2.39 to 2.48 Å) and 5.0 Rh–O (2.09 to 2.13 Å) bonds per nm², for the two new faces together.", "The slab is bare and stoichiometric. A learned potential (PET-OMat) chose its cut and starting positions, from which r²SCAN relaxed it, with its middle held. A reconstruction may have been missed.", "The remaining notes are on the crystal's structure and ground state.", "In our tests on compounds of Rh, Ir, Pd, Pt or Au with oxygen or a halogen, the gap in r²SCAN was typically 30 to 50% narrower than HSE06's, which may itself be too wide."], "caution": "Some of these results are doubtful; see the notes after them.", "values": {"surface_energy_J_per_m2": 1.22, "ionisation_energy_eV": 3.57, "electron_affinity_eV": 1.86, "ionisation_energy_hse06_eV": 4.49, "electron_affinity_hse06_eV": 1.23, "gap_at_face_eV": 0.24, "filled_surface_states_above_valence_top_eV": 0.1, "empty_surface_states_below_conduction_bottom_eV": 1.37, "tensile_surface_stress_averaged_over_directions_N_per_m": 0.6, "outer_atoms_move_out_from_slab_middle_A": {"La": -0.13, "O": -0.26}}, "structure": {"cell": {"a": 10.173, "c": 10.376}, "sites": [["La", "18f", 0.0477, 0.2686, 0.1805], ["Rh", "3a", 0, 0, 0], ["Rh", "3b", 0, 0, 0.5], ["O", "18f", 0.0308, 0.194, 0.904], ["O", "18f", 0.0394, 0.1989, 0.3992]], "relaxed_in": "r²SCAN", "starting_structure": "a calculated one from the Alexandria database", "slab": {"atoms": 180, "thickness_A": 17.3, "surface_cell": {"a": 10.38, "b": 15.92, "gamma": 77.5}}}, "ground_state": {"method": "r²SCAN", "program": "dft", "energy_above_hull_meV_per_atom": 61, "magnetic_order": "none"}, "notes_on_the_results": {"notes": ["Relaxing moves O atoms by up to 2.1 Å, so the values are of a face that has rearranged, and may no longer end as it was cut."]}, "run_times": {"this_property": ["The learned potential PET-OMat, first guess at the structure, which DFT may not use (20 atoms): 9 s on 4 vCPUs (AMD EPYC).", "The learned potential PET-OMat, screening and relaxations of candidate slabs, 4 runs (at most 128 atoms): from 2.2 min (1 face) to 6.0 min (15 faces) on 16 vCPUs, summing to 13 min.", "r²SCAN relaxation in a fixed cell, 8 runs (cell with vacuum): from 78 s (100 atoms, 3 k-points, 9 steps) to 15 min (160 atoms, 12 k-points, 6 steps) on 16 vCPUs, summing to 39 min.", "r²SCAN single point, 12 runs: from 10 s (40 atoms, 24 k-points) to 5.7 min (160 atoms, 24 k-points, cell with vacuum) on 16 vCPUs, summing to 30 min.", "r²SCAN single point (20 atoms, 108 k-points): 69 s on 4 vCPUs (Intel Xeon).", "r²SCAN single point (20 atoms, 768 k-points): 5 s on one H100 GPU.", "r²SCAN single point (40 atoms, 320 k-points): 85 s on 16 vCPUs (AMD EPYC).", "r²SCAN single point with band energies, 3 runs (cell with vacuum): from 5.3 min (180 atoms, 6 k-points, bands at 14 k-points) to 9.0 min (120 atoms, 32 k-points, bands at 17 k-points) on 16 vCPUs, summing to 21 min.", "r²SCAN single point with band energies, 2 runs (20 atoms, bands at 1 k-point): 8 s (3×3×3 k-mesh) and 12 s (54 k-points) on 4 vCPUs (AMD EPYC).", "HSE06 single point with band energies (20 atoms, 54 k-points, bands at 2 k-points): 25 s on 16 vCPUs (AMD EPYC).", "HSE06 single point, 3 runs (cell with vacuum): from 6.1 min (80 atoms, 6 k-points) to 13 min (120 atoms, 4 k-points) on 16 vCPUs (AMD EPYC), summing to 25 min.", "Together these used 35 vCPU-hours and 5 s of an H100.", "These runs were for 4 cuts of its faces together."]}}